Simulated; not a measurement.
{"formula": "SmScO3", "space_group": "Pnma", "property": "relaxed structure and ground state", "method": {"name": "PBE", "program": "VASP 6.6.1", "in_general": "The crystal is relaxed with density functional theory in VASP, a plane-wave PAW code, using PBE, a GGA functional, with spin. DFT starts from a learned potential's guess (PET-MAD or PET-OMat) where that lies near the starting structure, and from the starting structure too where the guess goes far. A few collinear magnetic orders are tried wherever a moment survives, and the relaxation keeps the starting symmetry unless such an order lowers it. All this is at 0 K, for perfectly ordered crystals, without zero-point energy, spin–orbit coupling, a Hubbard U or long-range dispersion forces. VASP gives the energies, forces and stresses, and our own optimiser moves the atoms and the cell, with the stress corrected for the finite cutoff.", "caveats": ["Holding 4f in the core can leave false steps in formation energy against La and Lu, which keep it in the valence. We haven't measured them in PBE. A frozen 4f shell overstates the lanthanides' contraction. In our r²SCAN tests against measured cells, insulators' volumes were typically 2% too large with Pr or Nd and 1 to 2% too small with Dy to Tm, against 0.5% too large with Y, La or Lu.", "Our PAW files hold the 4f electrons of Sm in the core, as those of a trivalent ion, so its 4f moments and levels are left out unless a method treats that shell by name."]}, "notes": ["Sm is calculated as trivalent, with its 4f electrons held in the core, so their moment and levels are left out.", "Holding 4f in the core can leave false steps in formation energy against La and Lu, which keep it in the valence. We haven't measured them in PBE. A frozen 4f shell overstates the lanthanides' contraction. In our r²SCAN tests against measured cells, insulators' volumes were typically 2% too large with Pr or Nd and 1 to 2% too small with Dy to Tm, against 0.5% too large with Y, La or Lu."], "values": {"volume_Å3_per_atom": 12.93, "density_g_per_cm3": 6.25, "formation_energy_eV_per_atom": -3.492, "band_gap_eV": 4.41, "least_direct_gap_eV": 4.41, "magnetic_order_without_4f_moments": "none"}, "structure": {"cell": {"a": 5.803, "b": 8.034, "c": 5.545}, "sites": [["Sm", "4c", 0.0592, 0.25, 0.4821], ["Sc", "4a", 0, 0, 0], ["O", "4c", 0.4529, 0.25, 0.618], ["O", "8d", 0.1977, 0.5622, 0.6962]], "relaxed_in": "PBE", "starting_structure": "a measured one from the Crystallography Open Database", "before_relaxation": {"space_group": "Pnma", "cell": {"a": 5.762, "b": 7.967, "c": 5.534}, "sites": [["Sm", "4c", 0.0569, 0.25, 0.4854], ["Sc", "4a", 0, 0, 0], ["O", "4c", 0.4512, 0.25, 0.6118], ["O", "8d", 0.1944, 0.5606, 0.6986]]}}, "measured": ["Measured at an unlisted temperature: a = 5.762 Å, b = 7.967 Å and c = 5.534 Å (Liferovich and Mitchell, Journal of Solid State Chemistry 177, 2188, 2004; COD 1532830). The relaxed volume is 1.8% larger. In the measured cell, the relaxed fractional coordinates put every atom within 0.04 Å of its measured place."], "notes_on_the_results": {"notes": ["Relaxed SmScO₃: space group Pnma, 20 atoms in the primitive cell, 12.93 Å³ per atom, 6.25 g/cm³", "Neighbours: Sm has 8 O at 2.30 to 2.89 Å [1 more O at 3.38 Å]. Sc has 6 O (2 at 2.10, 2 at 2.12 and 2 at 2.13 Å) [ScO₆ octahedron]. O1 has 2 Sc at 2.13 Å and 2 Sm at 2.30 and 2.41 Å. O2 has 2 Sc at 2.10 and 2.12 Å (144° apart) and 3 Sm (1 at 2.34, 1 at 2.60 and 1 at 2.89 Å). The shortest Sm–Sc distance is 3.25 Å and Sm–Sm 3.88 Å.", "Formation energy: −3.492 eV per atom, from rhombohedral Sm (space group R-3m), hcp Sc (space group P6_3/mmc) and O₂ molecules.", "Magnetism: no moments survive from a start with parallel spins. Sm's 4f moment is left out, since its 4f electrons are held in the core.", "Band gap (PBE): 4.41 eV, direct, at Γ."]}, "run_times": {"this_calculation": ["VASP, PBE single point, 2 runs (20 atoms): 65 s (24 k-points, spin-polarised, light settings) and 91 s (90 k-points) on 32 vCPUs (AMD EPYC).", "The learned potential PET-OMat, finite-difference Hessian to precondition DFT's relaxation (20 atoms): 8 s on 4 vCPUs (Intel Xeon).", "VASP, PBE relaxation (20 atoms, 24 k-points, 3 steps): 77 s on 32 vCPUs (Intel Xeon).", "VASP, PBE single point with band energies (20 atoms, 36 k-points, bands at 76 k-points): 3.3 min on 32 vCPUs (AMD EPYC).", "Together these used 3.8 vCPU-hours."]}}